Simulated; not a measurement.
{"formula": "LaZnAsO", "space_group": "P4/nmm", "property": "point defect", "of": {"defect": "Li on Zn's site"}, "method": {"name": "r²SCAN supercell at one k-point, searched from several starting structures in PBEsol, corrected for its size, and set against HSE06's band edges", "program": "VASP 6.6.1, with our DFT code for the band edges and the permittivity, and pydefect 0.10.1 for the correction", "known_error": "Twenty-four acceptors' levels were 0.26 eV from measured ones on average, and mostly too deep; formation energies were 0.5 eV off for Schottky and Frenkel pairs, nearly all in halides, and a like calculation of neutral oxygen vacancies was 0.8 eV off."}, "notes": ["Charges from +1 to −1 were calculated, in a supercell of 64 atoms whose images lie 11.6 Å apart. There, at one mean-value k-point, away from Γ, VASP relaxed seven defect structures with PBEsol, and then, with r²SCAN, the best at each charge that the defect held. A relaxation stops, often at its first step in the second functional, once it is predicted to gain under 4 meV more in the first or 8 meV in the second, and that gain is counted. One that runs out of steps may have up to 50 meV left. The size correction (after Kumagai and Oba) uses a static permittivity of 20 to 26 by axis.", "Only the nearest neighbours are listed, so longer bonds may be left out."], "structure": {"origin_choice": 2, "cell": {"a": 4.09, "c": 9.109}, "sites": [["La", "2c", 0.25, 0.25, 0.3662], ["Zn", "2a", 0.75, 0.25, 0], ["As", "2c", 0.25, 0.25, 0.8314], ["O", "2b", 0.75, 0.25, 0.5]], "relaxed_in": "r²SCAN", "starting_structure": "a calculated one from the Materials Project"}, "values": {"host_band_gap_eV": 1.31, "stable_charges": [0, -1], "transition_levels": [{"charges": "0/-1", "above_valence_band_eV": 0.01, "below_conduction_band_eV": 1.29, "kind": "shallow acceptor"}], "formation_energy_with_fermi_level_at_valence_band_top_eV": {"0": -0.01, "-1": 0.0}, "formation_energy_with_fermi_level_in_mid_gap_eV": -0.65, "growth_for_these_energies": {"favours_the_defect": "most", "chemical_potentials_from_elements_at_0_K_eV": {"Li": -0.94, "Zn": -0.6}, "in_equilibrium_with": ["solid Li₂O from the Materials Project", "solid Li₃LaAs₂ from the Materials Project", "solid La₄As₃O₄ (structure by analogy)"]}}, "ground_state": {"method": "r²SCAN", "program": "our DFT code", "energy_above_hull_meV_per_atom": 0, "magnetic_order": "none"}, "notes_on_the_results": {"notes": ["Aligned by the mean electrostatic potential, HSE06's valence-band top lies 0.22 eV below r²SCAN's, and its conduction-band bottom 0.21 eV above r²SCAN's, whose gap is 0.88 eV with the supercell's settings. Unless it is said below, a deep level stays put while those edges move, so its depth changes by that edge's shift.", "The level (0/−1) is shallow: no deeper state of its hole was found by a search that began in PBEsol, and a hydrogen-like model with a calculated band mass of 0.64 free-electron masses binds it by roughly 0.015 eV.", "At a charge of −1, it has 4 As at 2.61 Å and 4 Zn at 2.83 Å, where Zn had 4 As at 2.56 Å and 4 Zn at 2.89 Å.", "O₂ is taken as no richer than at 1000 K and 1 bar, and all else is at 0 K. When neutral it costs about nothing, so it mixes freely with the host.", "The remaining notes are on the crystal's structure and ground state.", "At its size, the gap in r²SCAN is typically 20 to 40% too narrow, by our tests, and can be under half the real one."]}, "run_times": {"this_property": ["Our DFT code, r²SCAN single point (8 atoms, 64 k-points): 7 s on 4 vCPUs (AMD EPYC).", "Our DFT code, HSE06 single point with band energies (8 atoms, 147 k-points, bands at 3 k-points): 74 s on 16 vCPUs (AMD EPYC).", "Our DFT code, r²SCAN single point with band energies (8 atoms, 128 k-points, bands at 4 k-points): 8 s on 4 vCPUs (AMD EPYC).", "Our DFT code, r²SCAN DFPT Γ-point phonons, permittivity and Born charges with their ground state (8 atoms, 144 k-points, 1,152-point k-mesh for the density and further k-points of its own for the field's response): 57 s on 16 vCPUs (AMD EPYC).", "pydefect, finite-size charge corrections, 6 runs: 2 to 3 s each on 4 vCPUs (AMD EPYC), summing to 13 s.", "Its runs, timed or not, include those on the perfect crystal, and any on an element, but not those behind its hull of competing phases."]}}